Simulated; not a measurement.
{"material": "MoSeS on BiTeCl", "family": "stacked monolayers of unlike semiconductors", "design": {"first": "BiTeCl", "second": "MoSeS"}, "what": "The band offsets of one monolayer on another. The barrier for an electron is the second sheet's conduction edge less the first's, and for a hole the first's valence edge less the second's. Where a sheet's two faces are of different elements, the one named last faces the other sheet. A polar sheet's free structure may be given either way up. No sheet's stability was tested. Structures are Cartesian, in Å.", "method": "The programs are VASP 6.6.1 (our patched build r9) and our DFT code, both without spin polarisation. Each free sheet is relaxed in r²SCAN+rVV10 in VASP, within its structure type, after a rough relaxation in PBEsol. Its band edges against the vacuum are from HSE06 in VASP, plus a shift by spin–orbit coupling. Its r²SCAN edges, which are given for comparison, are also VASP's, without the coupling. For BiTeCl, the spin–orbit shift is the difference between HSE06's bands with and without the coupling, in our DFT code. That sheet's bands are then interpolated onto a finer k-mesh, with the help of r²SCAN's bands with the coupling, also from our DFT code. The rise in the vacuum level across BiTeCl is from HSE06 in VASP, plus what the coupling adds to it in our DFT code's HSE06. For MoSeS, the spin–orbit shift is from r²SCAN in VASP. The rise in the vacuum level across MoSeS is from HSE06 in VASP, without the coupling. A slightly strained common cell gives the spacing, the binding and the dipole that joining makes, which is added to the offsets. The stack is relaxed in r²SCAN+rVV10 in VASP, with no dipole correction. Its binding and dipole are from single points in r²SCAN+rVV10 in our DFT code, with a dipole correction and without spin–orbit coupling. The common cell stands for a twisted or incommensurate stack, on which the spacing and binding depend. The sheets' mixing of states and screening of each other are left out, as are excitons, and an alloy is one ordered cell. The check against measurements used only VASP, with spin–orbit shifts from r²SCAN, so the steps in our DFT code are untested against measurement.", "check_against_measurements": {"summary": "No barrier for electrons was scored against a measurement in this family. Five between dichalcogenides of Mo, W or Pt were missed by 0.07 eV on average (Baranowski 2017, Li 2021, Catanzaro 2023, Zhao 2024, Zhang 2025). The one that was found for another sheet, from MoS₂ into BN, is converted from two measurements for holes that disagree (Xing 2020, Huberich 2026), and the calculation is 1.3 eV under their mean. The barrier for holes failed its check, mostly through doubtful measurements that it missed by up to 2.8 eV, as from WSe₂ into SnS₂ (Zribi 2019). It was 0.4 to 0.5 eV too small into BN from three dichalcogenides (Ulstrup 2019, Sushko 2020, Magorrian 2022), and 0.4 too large from MoSe₂ into PbI₂ (Xiao 2020). From WS₂ into GaS it is 0.97 eV, against 0.58 for stoichiometric GaS and 0.92 for a sulphur-poor film (Lu 2021). The least change below is a guess from those misses. No binding energy was checked.", "properties": {"barrier for electrons": {"bar": "unchecked", "least_change_taken_as_resolved": "0.6 eV"}}, "failed": {"barrier for holes": "an error in a change of 1.12 eV, against a bar of 0.35 and 1.07 for predicting no change, mostly through three doubtful measurements among nine"}}, "first": {"name": "BiTeCl", "formula": "BiTeCl", "structure_type": "octahedra, like CdI₂", "edges_against_the_facing_vacuum_eV": {"r2SCAN": {"valence": -7.133, "conduction": -4.96}, "HSE06": {"valence": -7.416, "conduction": -4.944}, "HSE06_with_spin_orbit_shift": {"valence": -7.183, "conduction": -5.846}}, "edges_in_this_cell's_zone": ["Γ", "Γ"], "gap_eV": 1.337, "least_direct_gap_eV": 1.337, "vacuum_rise_from_far_to_facing_side_eV": 1.3, "before_relaxing": {"symbols": ["Cl", "Bi", "Te"], "cell": [[3.7752, 0.0, 0.0], [-1.8876, 3.269419, 0.0], [0.0, 0.0, 17.550974]], "positions": [[0.0, 2.179613, 7.0], [0.0, 0.0, 8.489593], [1.8876, 1.089806, 10.550974]]}, "relaxed": {"symbols": ["Cl", "Bi", "Te"], "cell": [[4.247868, 0.0, 0.0], [-2.123934, 3.678762, 0.0], [0.0, 0.0, 17.38931]], "positions": [[-0.0, 2.452508, 7.0], [-0.0, 0.0, 8.623537], [2.123934, 1.226254, 10.38931]]}}, "second": {"name": "MoSeS", "formula": "MoSeS", "structure_type": "trigonal prisms, like MoS₂", "edges_against_the_facing_vacuum_eV": {"r2SCAN": {"valence": -6.197, "conduction": -4.538}, "HSE06": {"valence": -6.444, "conduction": -4.41}, "HSE06_with_spin_orbit_shift": {"valence": -6.354, "conduction": -4.416}}, "edges_in_this_cell's_zone": ["K", "K"], "gap_eV": 1.938, "least_direct_gap_eV": 1.938, "vacuum_rise_from_far_to_facing_side_eV": 0.748, "before_relaxing": {"symbols": ["S", "Mo", "Se"], "cell": [[3.1571, 0.0, 0.0], [-1.57855, 2.734129, 0.0], [0.0, 0.0, 17.374148]], "positions": [[-0.0, 1.822753, 7.0], [0.0, 0.0, 8.576602], [-0.0, 1.822753, 10.374148]]}, "relaxed": {"symbols": ["S", "Mo", "Se"], "cell": [[3.239897, 0.0, 0.0], [-1.619949, 2.805833, 0.0], [0.0, 0.0, 17.215508]], "positions": [[-0.0, 1.870555, 7.0], [-0.0, 0.0, 8.522285], [-0.0, 1.870555, 10.215508]]}}, "alignment": "type II, with electrons in BiTeCl and holes in MoSeS, 0.49 eV apart", "barriers_from_first_into_second_eV": {"electron": 1.448, "hole": -0.847}, "stack": {"principal_strains": [[0.0045, 0.0045], [-0.0044, -0.0044]], "spacing_A": 3.335, "rigid_binding_meV_per_A2": 11.79, "rise_of_second_sheet_by_the_dipole_eV": 0.017, "before_relaxing": {"symbols": ["Cl", "Bi", "Te", "Cl", "Bi", "Te", "Cl", "Bi", "Te", "Cl", "Bi", "Te", "S", "Mo", "Se", "S", "Mo", "Se", "S", "Mo", "Se", "S", "Mo", "Se", "S", "Mo", "Se", "S", "Mo", "Se", "S", "Mo", "Se"], "cell": [[8.533934, 0.0, 0.0], [-4.266967, 7.390604, 0.0], [0.0, 0.0, 23.943818]], "positions": [[-0.0, 2.463535, 10.38931], [0.0, 0.0, 8.765773], [2.133483, 1.231767, 7.0], [-2.133484, 6.158837, 10.38931], [-2.133483, 3.695302, 8.765773], [-0.0, 4.92707, 7.0], [4.266967, 2.463535, 10.38931], [4.266967, 0.0, 8.765773], [6.40045, 1.231767, 7.0], [2.133483, 6.158837, 10.38931], [2.133483, 3.695302, 8.765773], [4.266967, 4.92707, 7.0], [5.186533, 0.873868, 13.72831], [6.405667, 2.281601, 15.250595], [5.186533, 0.873868, 16.943818], [2.748267, 2.985469, 13.72831], [3.9674, 4.393202, 15.250595], [2.748267, 2.985469, 16.943818], [-2.128267, 7.208671, 13.72831], [3.357833, 1.225801, 15.250595], [-2.128267, 7.208671, 16.943818], [0.31, 5.09707, 13.72831], [1.529133, 6.504804, 15.250595], [0.31, 5.09707, 16.943818], [-0.299567, 1.929668, 13.72831], [0.919567, 3.337402, 15.250595], [-0.299567, 1.929668, 16.943818], [3.357833, 6.152871, 13.72831], [0.31, 0.17, 15.250595], [3.357833, 6.152871, 16.943818], [5.7961, 4.041269, 13.72831], [-1.5187, 5.449003, 15.250595], [5.7961, 4.041269, 16.943818]]}, "relaxed": {"symbols": ["Cl", "Bi", "Te", "Cl", "Bi", "Te", "Cl", "Bi", "Te", "Cl", "Bi", "Te", "S", "Mo", "Se", "S", "Mo", "Se", "S", "Mo", "Se", "S", "Mo", "Se", "S", "Mo", "Se", "S", "Mo", "Se", "S", "Mo", "Se"], "cell": [[8.533934, 0.0, 0.0], [-4.266967, 7.390604, 0.0], [0.0, 0.0, 23.929753]], "positions": [[0.005782, 2.472055, 10.355979], [-5.1e-05, -0.001004, 8.75597], [2.133174, 1.232166, 7.000345], [-2.13304, 6.149276, 10.36507], [-2.133972, 3.69734, 8.760106], [0.000413, 4.927523, 7.000073], [4.26943, 2.46383, 10.374996], [4.269259, -0.000309, 8.759937], [6.40075, 1.230406, 7.000393], [2.125781, 6.160068, 10.368324], [2.133045, 3.695093, 8.759535], [4.267908, 4.928053, 7.0], [5.186212, 0.87468, 13.696189], [6.403798, 2.281522, 15.228628], [5.187044, 0.872326, 16.924433], [2.743337, 2.984438, 13.698349], [3.96765, 4.392446, 15.225316], [2.748197, 2.986109, 16.925519], [-2.128542, 7.214333, 13.707153], [3.358537, 1.227287, 15.228236], [-2.125631, 7.208456, 16.928229], [0.307677, 5.094813, 13.693953], [1.529602, 6.50412, 15.223366], [0.310168, 5.098063, 16.92322], [-0.301593, 1.924743, 13.713177], [0.918354, 3.337462, 15.228636], [-0.300997, 1.930136, 16.929753], [3.363835, 6.154169, 13.701285], [0.31097, 0.169178, 15.234632], [3.356734, 6.151081, 16.925262], [5.796185, 4.041293, 13.695492], [-1.518512, 5.449179, 15.225507], [5.796027, 4.042278, 16.924455]]}}, "run_times": ["HSE06 bands of a free sheet in our DFT code, on 12×12 k-points (3 atoms): 20 s on 16 vCPUs (Intel Xeon).", "HSE06 bands of a free sheet with spin–orbit coupling in our DFT code, on 12×12 k-points (3 atoms): 348 s on 16 vCPUs (Intel Xeon).", "r²SCAN bands of a free sheet with spin–orbit coupling in our DFT code, on 24×24 k-points (3 atoms): 67 s on 16 vCPUs (AMD EPYC).", "single point in r²SCAN+rVV10, in our DFT code, 3 runs (12 to 33 atoms): 12 to 21 s each on 8 vCPUs (AMD EPYC)."]}